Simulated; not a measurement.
{"formula": "Sr3Ga2Sb4", "space_group": "C2/c", "property": "refractive index and optical absorption", "method": {"name": "r²SCAN+rVV10 by independent particles, moved to HSE06's gap, without excitons, local fields, phonons or spin–orbit coupling", "program": "dft", "known_error": "In our tests on 54 crystals with direct gaps over 1.2 eV, it missed the refractive index measured below the gap by 3% on average, while Abbe numbers were about a quarter too high, and absorption near the edge was often only half the measured."}, "notes": ["If p, d or f levels of Sb form a band edge, spin–orbit coupling mixes them, which can brighten a weak or forbidden transition, though not one that parity forbids, and can shrink the spread between polarisations."], "caution": "Some of these results are doubtful; see the notes after them.", "values": {"refractive_index_at_long_wavelengths": 3.38, "electronic_permittivity": 11.4, "refractive_index_at_589_nm": 4.33, "refractive_index_at_589_nm_by_polarisation": {"at 45° from c": 3.85, "at 43° from a": 4.42, "along b": 4.68}, "birefringence_at_long_wavelengths": 0.29, "birefringence_at_589_nm": 0.83, "abbe_number": null, "onset_of_direct_absorption_at_1_per_μm_eV": 1.31, "onset_above_band_gap_eV": 0.81, "onset_of_direct_absorption_at_10_per_μm_eV": 1.82, "direct_absorption_at_589_nm_per_μm": 15, "efficiency_of_an_ideal_solar_cell_0.5_μm_thick_by_direct_absorption_percent": 9.0}, "structure": {"cell": {"a": 14.378, "b": 11.261, "c": 7.182, "beta": 91.87}, "sites": [["Sr", "4e", 0, 0.103, 0.25], ["Sr", "8f", 0.1221, 0.3758, 0.9815], ["Ga", "8f", 0.204, 0.1182, 0.5832], ["Sb", "8f", 0.1161, 0.3259, 0.4834], ["Sb", "8f", 0.1536, 0.0887, 0.9312]], "relaxed_in": "r²SCAN+rVV10", "starting_structure": "a calculated one from the Alexandria database"}, "ground_state": {"method": "r²SCAN+rVV10", "program": "dft", "energy_above_hull_meV_per_atom": 37, "magnetic_order": "none"}, "notes_on_the_results": {"notes": ["Every transition is moved up by 0.22 eV, which makes the least direct gap 0.61 eV, as in HSE06. The band gap in HSE06 is 0.50 eV, and without phonons nothing is absorbed between the two.", "The transition across r²SCAN+rVV10's least direct gap, at Γ, is forbidden or nearly so: its Kane energy 2|p|²/m is under 0.01 eV. The first transition at that point whose mean Kane energy is 1 eV or more lies 1.05 eV higher.", "Direct absorption that is under 1 per μm, but can still matter in a thick piece, begins at the least direct gap of 0.61 eV.", "Some polarisation reaches 1 per μm at 1.18 eV, and at 1.40 eV all of them do, a spread of 0.22 eV. The first polarisation lies at 23° from c and the last at 44° from a, 67° apart.", "Up to 8 eV, the mean ε₂, smoothed by 0.1 eV, has a peak of 15 at 2.9 eV.", "Light of 589 nm lies above the direct gap, so the index there is the real part of a complex one, which we haven't tested and which can change fast with the wavelength. The mean index rises by 0.0632 from 656 to 486 nm, for an Abbe number of 52.8, which doesn't count, since the crystal absorbs at or near those wavelengths.", "Sunlight (AM1.5G) offers 66.6 mA/cm² above the band gap of 0.50 eV, of which a film 500 nm thick on a mirror, with no reflection at its front, absorbs 41.8 by direct transitions. With only the radiative loss of a perfect absorber with that gap, a film's efficiency would be 9.0%.", "Spin–orbit coupling, which is left out, narrows the least direct gap by 0.11 eV, and may move the onsets by as much.", "The onsets share the error of HSE06's gap. In our tests on 27 semiconductors to which it gave under 1 eV, HSE06 missed the measured gap by 0.2 eV on average.", "The remaining notes are on the crystal's structure and ground state.", "In r²SCAN+rVV10, a gap as narrow as this crystal's is often half the real one, or less."]}, "run_times": {"this_property": ["HSE06 single point with band energies, 2 runs (18 atoms, 36 k-points): 33 s (bands at 6 k-points) and 42 s (bands at 5 k-points) on 32 vCPUs (AMD EPYC).", "r²SCAN+rVV10 single point with independent-particle optics (18 atoms, 72 k-points, 36-point k-mesh for the optics, 247 bands, k·p interpolation between the k-points): 69 s on 16 vCPUs (AMD EPYC).", "r²SCAN+rVV10 single point with independent-particle optics (18 atoms, 72 k-points, 1 k-point for the optics, 54 empty bands): 28 s on 16 vCPUs (AMD EPYC).", "Together these used 66 vCPU-minutes."]}}